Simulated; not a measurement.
{"series": "A free film of antipolar orthorhombic (Pbca) ZrO2 with (210) faces, at its crystal's own lattice, bare", "what_changes": "the thickness", "about": "These values are gathered from the members' own records, and the series may have further members that aren't given here. A pair of members is compared in the methods that have both. The methods disagree on it if two put it in opposite orders, each by more than any stated margin, and it's otherwise too close to tell if one is within that margin. Signs are counted likewise. A percentage is null where the mean size is within the margin. Agreement between methods doesn't show that they're right.", "quantities": [{"quantity": "the mean surface energy of its two faces, in J/m²", "methods_and_checks": ["Single points, in VASP unless another code is named, on r²SCAN+rVV10 structures that the learned potential PET-MAD searched, at 0 K with static nuclei. One-shot HSE06 is HSE06's energy and levels on r²SCAN+rVV10's orbitals, without self-consistency. r²SCAN+rVV10's bare surface energies, as means over Wulff shapes, against 17 measured on oxides, nearly all by calorimetry on powders: 28% off on average (our mark is 25%), and 7 are too large in size; the changes between them are 79% off (mark 50%), and 37 of 49 go the right way. This missed our marks. The measurements disagree too: monoclinic ZrO2 has 3.45 J/m² by its heat of solution (Radha et al., 2009), and 1.93 by that of adsorbing water (Drazin and Castro, 2015). r²SCAN+rVV10's shifts of the outer atoms, against 18 from diffraction on TiO2, Al2O3, MgO and ZnO: 64% off on average (our mark is 40%), and 12 are too large in size; 16 of 18 have the right sign. This missed our marks. A search with twice the effort, from another seed, found a lower form, by over 0.02 J/m², in 0 of 40 bare films that keep their phase. The largest gain was 0.00 J/m², or 0% of their mean surface energy. The records give the forms so found, but a film with no such start may have missed as much."], "members": [{"member": "3 layers", "note": "A film that we count as having left this phase is 0.38 J/m² lower in r²SCAN+rVV10. Any faces with which it leaves its phase are passed over, so its faces needn't be those that it has at other thicknesses. It has flat faces, but the like films of HfO2 and Hf0.5Zr0.5O2 have grooved ones, with which this one fails our marks. Its cut leaves two unlike faces.", "r²SCAN+rVV10": 2.047, "r²SCAN": 1.814, "PBEsol": 1.705, "LDA": 1.952, "one-shot HSE06": 1.688, "HSE06": 1.686}, {"member": "5 layers", "note": "A film that we count as having left this phase is 0.09 J/m² lower in r²SCAN+rVV10. It was cut through a plane of cations, which left at least one face grooved or stepped, with its outer plane only partly filled. Its layers here are equal groups of cations in order of their heights as cut, and one may span two planes.", "r²SCAN+rVV10": 1.95, "r²SCAN": 1.696, "PBEsol": 1.576, "LDA": 1.821, "one-shot HSE06": 1.553}, {"member": "7 layers", "note": "Its cut leaves two unlike faces.", "r²SCAN+rVV10": 1.954, "r²SCAN": 1.712, "PBEsol": 1.606, "LDA": 1.837, "one-shot HSE06": 1.596}, {"member": "8 layers", "r²SCAN+rVV10": 1.872, "r²SCAN": 1.634, "PBEsol": 1.504, "LDA": 1.703, "one-shot HSE06": 1.506}, {"member": "12 layers", "r²SCAN+rVV10": 1.874, "r²SCAN": 1.635, "PBEsol": 1.505, "LDA": 1.703, "one-shot HSE06": 1.506, "PBEsol in Quantum ESPRESSO": 1.521}], "agreement": {"margin": 0.02, "all methods": {"on_each_member's_sign": {"agree": 5, "disagree": 0}, "on_each_pair's_order": {"agree": 8, "disagree": 0, "too_close_to_tell": 2}}, "r²SCAN against r²SCAN+rVV10": {"on_each_member's_sign": {"agree": 5, "disagree": 0}, "on_each_pair's_order": {"agree": 8, "disagree": 0, "too_close_to_tell": 2}, "mean_difference": -0.241, "mean_absolute_difference_as_percent_of_the_mean_size": 12.4, "mean_absolute_difference_in_changes_between_members_as_percent_of_their_mean_size": 10.7}, "PBEsol against r²SCAN+rVV10": {"on_each_member's_sign": {"agree": 5, "disagree": 0}, "on_each_pair's_order": {"agree": 8, "disagree": 0, "too_close_to_tell": 2}, "mean_difference": -0.36, "mean_absolute_difference_as_percent_of_the_mean_size": 18.6, "mean_absolute_difference_in_changes_between_members_as_percent_of_their_mean_size": 19.8}, "LDA against r²SCAN+rVV10": {"on_each_member's_sign": {"agree": 5, "disagree": 0}, "on_each_pair's_order": {"agree": 8, "disagree": 0, "too_close_to_tell": 2}, "mean_difference": -0.136, "mean_absolute_difference_as_percent_of_the_mean_size": 7.0, "mean_absolute_difference_in_changes_between_members_as_percent_of_their_mean_size": 47.4}, "one-shot HSE06 against r²SCAN+rVV10": {"on_each_member's_sign": {"agree": 5, "disagree": 0}, "on_each_pair's_order": {"agree": 8, "disagree": 0, "too_close_to_tell": 2}, "mean_difference": -0.37, "mean_absolute_difference_as_percent_of_the_mean_size": 19.1, "mean_absolute_difference_in_changes_between_members_as_percent_of_their_mean_size": 20.2}}}, {"quantity": "the film's energy over the compound's usual crystal, in meV per cation", "methods_and_checks": ["Single points, in VASP unless another code is named, on r²SCAN+rVV10 structures that the learned potential PET-MAD searched, at 0 K with static nuclei. One-shot HSE06 is HSE06's energy and levels on r²SCAN+rVV10's orbitals, without self-consistency. r²SCAN+rVV10's bare surface energies, as means over Wulff shapes, against 17 measured on oxides, nearly all by calorimetry on powders: 28% off on average (our mark is 25%), and 7 are too large in size; the changes between them are 79% off (mark 50%), and 37 of 49 go the right way. This missed our marks. The measurements disagree too: monoclinic ZrO2 has 3.45 J/m² by its heat of solution (Radha et al., 2009), and 1.93 by that of adsorbing water (Drazin and Castro, 2015). r²SCAN+rVV10's shifts of the outer atoms, against 18 from diffraction on TiO2, Al2O3, MgO and ZnO: 64% off on average (our mark is 40%), and 12 are too large in size; 16 of 18 have the right sign. This missed our marks. A search with twice the effort, from another seed, found a lower form, by over 0.02 J/m², in 0 of 40 bare films that keep their phase. The largest gain was 0.00 J/m², or 0% of their mean surface energy. The records give the forms so found, but a film with no such start may have missed as much."], "members": [{"member": "3 layers", "note": "A film that we count as having left this phase is 0.38 J/m² lower in r²SCAN+rVV10. Any faces with which it leaves its phase are passed over, so its faces needn't be those that it has at other thicknesses. It has flat faces, but the like films of HfO2 and Hf0.5Zr0.5O2 have grooved ones, with which this one fails our marks. Its cut leaves two unlike faces.", "r²SCAN+rVV10": 1598.2, "r²SCAN": 1437.8, "PBEsol": 1355.0, "LDA": 1530.5, "one-shot HSE06": 1354.9, "HSE06": 1354.1}, {"member": "5 layers", "note": "A film that we count as having left this phase is 0.09 J/m² lower in r²SCAN+rVV10. It was cut through a plane of cations, which left at least one face grooved or stepped, with its outer plane only partly filled. Its layers here are equal groups of cations in order of their heights as cut, and one may span two planes.", "r²SCAN+rVV10": 922.7, "r²SCAN": 824.0, "PBEsol": 769.4, "LDA": 868.1, "one-shot HSE06": 772.4}, {"member": "7 layers", "note": "Its cut leaves two unlike faces.", "r²SCAN+rVV10": 666.2, "r²SCAN": 605.1, "PBEsol": 571.4, "LDA": 633.0, "one-shot HSE06": 581.6}, {"member": "8 layers", "r²SCAN+rVV10": 561.8, "r²SCAN": 511.9, "PBEsol": 475.5, "LDA": 518.4, "one-shot HSE06": 489.7}, {"member": "12 layers", "r²SCAN+rVV10": 382.0, "r²SCAN": 354.8, "PBEsol": 330.9, "LDA": 354.4, "one-shot HSE06": 344.5}], "agreement": {"margin": 3.0, "all methods": {"on_each_member's_sign": {"agree": 5, "disagree": 0}, "on_each_pair's_order": {"agree": 10, "disagree": 0}}, "r²SCAN against r²SCAN+rVV10": {"on_each_member's_sign": {"agree": 5, "disagree": 0}, "on_each_pair's_order": {"agree": 10, "disagree": 0}, "mean_difference": -79.5, "mean_absolute_difference_as_percent_of_the_mean_size": 9.6, "mean_absolute_difference_in_changes_between_members_as_percent_of_their_mean_size": 11.3}, "PBEsol against r²SCAN+rVV10": {"on_each_member's_sign": {"agree": 5, "disagree": 0}, "on_each_pair's_order": {"agree": 10, "disagree": 0}, "mean_difference": -126.0, "mean_absolute_difference_as_percent_of_the_mean_size": 15.2, "mean_absolute_difference_in_changes_between_members_as_percent_of_their_mean_size": 16.2}, "LDA against r²SCAN+rVV10": {"on_each_member's_sign": {"agree": 5, "disagree": 0}, "on_each_pair's_order": {"agree": 10, "disagree": 0}, "mean_difference": -45.3, "mean_absolute_difference_as_percent_of_the_mean_size": 5.5, "mean_absolute_difference_in_changes_between_members_as_percent_of_their_mean_size": 3.6}, "one-shot HSE06 against r²SCAN+rVV10": {"on_each_member's_sign": {"agree": 5, "disagree": 0}, "on_each_pair's_order": {"agree": 10, "disagree": 0}, "mean_difference": -118.0, "mean_absolute_difference_as_percent_of_the_mean_size": 14.2, "mean_absolute_difference_in_changes_between_members_as_percent_of_their_mean_size": 17.5}}}, {"quantity": "the film's gap, in eV", "methods_and_checks": ["Single points, in VASP unless another code is named, on r²SCAN+rVV10 structures that the learned potential PET-MAD searched, at 0 K with static nuclei. One-shot HSE06 is HSE06's energy and levels on r²SCAN+rVV10's orbitals, without self-consistency. The crystals' ionisation energies in HSE06, one-shot or self-consistent, against 9 from photoemission on oxides and GaN: 7% off on average (our mark is 10%), and 3 are too large in size; the changes between them are 71% off (mark 50%), and 24 of 27 go the right way. This missed our marks. A search with twice the effort, from another seed, found a lower form, by over 0.02 J/m², in 0 of 40 bare films that keep their phase. The largest gain was 0.00 J/m², or 0% of their mean surface energy. The records give the forms so found, but a film with no such start may have missed as much. One-shot gaps are wider than self-consistent ones by 10% in TiO2, 32% in CeO2, and within 5% of them in our other compounds that had both."], "members": [{"member": "3 layers", "note": "A film that we count as having left this phase is 0.38 J/m² lower in r²SCAN+rVV10. Any faces with which it leaves its phase are passed over, so its faces needn't be those that it has at other thicknesses. It has flat faces, but the like films of HfO2 and Hf0.5Zr0.5O2 have grooved ones, with which this one fails our marks. Its cut leaves two unlike faces.", "r²SCAN+rVV10": 3.53, "one-shot HSE06": 4.67, "HSE06": 4.53}, {"member": "5 layers", "note": "A film that we count as having left this phase is 0.09 J/m² lower in r²SCAN+rVV10. It was cut through a plane of cations, which left at least one face grooved or stepped, with its outer plane only partly filled. Its layers here are equal groups of cations in order of their heights as cut, and one may span two planes.", "r²SCAN+rVV10": 4.01, "one-shot HSE06": 5.23}, {"member": "7 layers", "note": "Its cut leaves two unlike faces.", "r²SCAN+rVV10": 3.57, "one-shot HSE06": 4.79}, {"member": "8 layers", "r²SCAN+rVV10": 3.98, "one-shot HSE06": 5.18}, {"member": "12 layers", "r²SCAN+rVV10": 3.97, "one-shot HSE06": 5.18}], "agreement": {"margin": 0.05, "all methods": {"on_each_member's_sign": {"agree": 5, "disagree": 0}, "on_each_pair's_order": {"agree": 6, "disagree": 0, "too_close_to_tell": 4}}, "one-shot HSE06 against r²SCAN+rVV10": {"on_each_member's_sign": {"agree": 5, "disagree": 0}, "on_each_pair's_order": {"agree": 6, "disagree": 0, "too_close_to_tell": 4}, "mean_difference": 1.2, "mean_absolute_difference_as_percent_of_the_mean_size": 31.4, "mean_absolute_difference_in_changes_between_members_as_percent_of_their_mean_size": 13.1}}}, {"quantity": "the crystal's ionisation energy through the film's faces, as their mean, in eV", "methods_and_checks": ["Single points, in VASP unless another code is named, on r²SCAN+rVV10 structures that the learned potential PET-MAD searched, at 0 K with static nuclei. One-shot HSE06 is HSE06's energy and levels on r²SCAN+rVV10's orbitals, without self-consistency. The crystals' ionisation energies in HSE06, one-shot or self-consistent, against 9 from photoemission on oxides and GaN: 7% off on average (our mark is 10%), and 3 are too large in size; the changes between them are 71% off (mark 50%), and 24 of 27 go the right way. This missed our marks. A search with twice the effort, from another seed, found a lower form, by over 0.02 J/m², in 0 of 40 bare films that keep their phase. The largest gain was 0.00 J/m², or 0% of their mean surface energy. The records give the forms so found, but a film with no such start may have missed as much. One-shot gaps are wider than self-consistent ones by 10% in TiO2, 32% in CeO2, and within 5% of them in our other compounds that had both."], "members": [{"member": "3 layers", "note": "A film that we count as having left this phase is 0.38 J/m² lower in r²SCAN+rVV10. Any faces with which it leaves its phase are passed over, so its faces needn't be those that it has at other thicknesses. It has flat faces, but the like films of HfO2 and Hf0.5Zr0.5O2 have grooved ones, with which this one fails our marks. Its cut leaves two unlike faces.", "r²SCAN+rVV10": 6.13, "one-shot HSE06": 6.89, "HSE06": 6.83}, {"member": "5 layers", "note": "A film that we count as having left this phase is 0.09 J/m² lower in r²SCAN+rVV10. It was cut through a plane of cations, which left at least one face grooved or stepped, with its outer plane only partly filled. Its layers here are equal groups of cations in order of their heights as cut, and one may span two planes.", "r²SCAN+rVV10": 6.64, "one-shot HSE06": 7.39}, {"member": "7 layers", "note": "Its cut leaves two unlike faces.", "r²SCAN+rVV10": 6.31, "one-shot HSE06": 7.06}, {"member": "8 layers", "r²SCAN+rVV10": 6.26, "one-shot HSE06": 7.01}, {"member": "12 layers", "r²SCAN+rVV10": 6.26, "one-shot HSE06": 7.01}], "agreement": {"margin": 0.05, "all methods": {"on_each_member's_sign": {"agree": 5, "disagree": 0}, "on_each_pair's_order": {"agree": 7, "disagree": 0, "too_close_to_tell": 3}}, "one-shot HSE06 against r²SCAN+rVV10": {"on_each_member's_sign": {"agree": 5, "disagree": 0}, "on_each_pair's_order": {"agree": 7, "disagree": 0, "too_close_to_tell": 3}, "mean_difference": 0.752, "mean_absolute_difference_as_percent_of_the_mean_size": 11.9, "mean_absolute_difference_in_changes_between_members_as_percent_of_their_mean_size": 1.9}}}, {"quantity": "the mean surface stress, in N/m", "methods_and_checks": ["Single points, in VASP unless another code is named, on r²SCAN+rVV10 structures that the learned potential PET-MAD searched, at 0 K with static nuclei. One-shot HSE06 is HSE06's energy and levels on r²SCAN+rVV10's orbitals, without self-consistency. It hasn't been checked against measurements. A search with twice the effort, from another seed, found a lower form, by over 0.02 J/m², in 0 of 40 bare films that keep their phase. The largest gain was 0.00 J/m², or 0% of their mean surface energy. The records give the forms so found, but a film with no such start may have missed as much."], "members": [{"member": "3 layers", "note": "A film that we count as having left this phase is 0.38 J/m² lower in r²SCAN+rVV10. Any faces with which it leaves its phase are passed over, so its faces needn't be those that it has at other thicknesses. It has flat faces, but the like films of HfO2 and Hf0.5Zr0.5O2 have grooved ones, with which this one fails our marks. Its cut leaves two unlike faces.", "r²SCAN+rVV10": 0.66}, {"member": "5 layers", "note": "A film that we count as having left this phase is 0.09 J/m² lower in r²SCAN+rVV10. It was cut through a plane of cations, which left at least one face grooved or stepped, with its outer plane only partly filled. Its layers here are equal groups of cations in order of their heights as cut, and one may span two planes.", "r²SCAN+rVV10": -0.1}, {"member": "7 layers", "note": "Its cut leaves two unlike faces.", "r²SCAN+rVV10": 0.9}, {"member": "8 layers", "r²SCAN+rVV10": -1.01}, {"member": "12 layers", "r²SCAN+rVV10": -1.0}]}]}